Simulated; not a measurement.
{"formula": "Rb2ZnH4", "space_group": "Pnma", "property": "point defect", "of": {"defect": "Zn vacancy"}, "method": {"name": "HSE06 supercell at one k-point, with the atoms held where r²SCAN left them after a search in PBEsol, and corrected for its size", "program": "VASP 6.6.1, with our DFT code for the band gap and the permittivities, and pydefect 0.10.1 for the correction"}, "notes": ["Charges from +2 to −2 were calculated, in a supercell of 56 atoms whose images lie 10.1 Å apart. There, at one mean-value k-point, away from Γ, VASP relaxed 33 defect structures with PBEsol, and then, with r²SCAN, the best at each charge that the defect held. A relaxation stops, often at its first step in the second functional, once it is predicted to gain under 4 meV more in the first or 8 meV in the second, and that gain is counted. One that runs out of steps may have up to 50 meV left. The size correction (after Kumagai and Oba) uses a static permittivity of 6.5 to 7.2 by axis.", "At a charge of 0 or above, the vacancy's holes can bond the anions around it in many ways. So further starting structures brought those anions together, or moved one towards the empty site. The most promising new structures, if any, were also relaxed in r²SCAN, and count where it finds them clearly lower. A still lower one isn't ruled out.", "Only the nearest neighbours are listed, so longer bonds may be left out.", "The remaining notes are on the crystal's structure and ground state.", "The gap in r²SCAN is typically 20 to 30% too narrow, by our tests."], "caution": "Some of these results are doubtful; see the notes after them.", "structure": {"cell": {"a": 8.142, "b": 5.997, "c": 10.55}, "sites": [["Rb", "4c", 0.0172, 0.25, 0.185], ["Rb", "4c", 0.3407, 0.25, 0.9045], ["Zn", "4c", 0.2578, 0.25, 0.5825], ["H", "4c", 0.1949, 0.25, 0.4337], ["H", "4c", 0.459, 0.25, 0.5937], ["H", "8d", 0.1835, 0.0261, 0.652]], "relaxed_in": "r²SCAN", "starting_structure": "a calculated one from the Materials Project"}, "values": {"host_band_gap_eV": 5.19, "stable_charges": null, "transition_levels": [{"charges": "+2/0", "above_valence_band_eV": null, "below_conduction_band_eV": null}, {"charges": "0/-2", "above_valence_band_eV": null, "below_conduction_band_eV": null}]}, "ground_state": {"method": "r²SCAN", "program": "our DFT code", "energy_above_hull_meV_per_atom": 0, "magnetic_order": "none"}, "notes_on_the_results": {"notes": ["VASP then ran HSE06 on four of the defect's structures and on the perfect cell, with the atoms held. Those are the states that were stable in r²SCAN or might become so, and the hybrid hasn't tested any other charge. The valence-band top is the perfect cell's highest level, moved by r²SCAN's step from its k-point to the true top, and the gap of 5.2 eV is HSE06's by our DFT code.", "As the Fermi level rises through the gap, the defect's charge seems to go from +2 to 0, then −2. (+2/0) isn't settled, and came out 2.63 eV above the valence-band top and 2.56 eV below the conduction-band bottom. It takes more than one electron at once (negative U), and there the charge +1 lies 0.12 eV higher. (0/−2) isn't settled: at a charge of −1, the search for a trapped hole found only one that has at most a quarter of its orbital on any one atom, and whose depth this method can't give. Whatever that state's energy, the charges 0 and −2 cross 4.21 eV above the valence-band top and 0.98 eV below the conduction-band bottom. The charge of 0 may not be stable at all, since the state at a charge of −1 may lie lower.", "Counting from the valence-band top, the study from r²SCAN's energies, in the same gap, has (+2/0) at 2.54 eV; (0/−2) unsettled at 4.15 eV. Not all of that study's levels are settled.", "At a charge of −2, its 4 nearest H (at first 1.65 Å away) move about 0.5 Å outwards. At a charge of 0, one H atom nearby moves 2.5 Å, into the empty site, and then has 1 H at 0.79 Å. At a charge of +2, one H atom nearby moves 2.5 Å, into the empty site, and then has 1 H at 0.77 Å, while one other H atom moves 1.8 Å, and 4 atoms have between them formed 2 H–H bonds of 0.77 Å.", "At a charge of +1, HSE06 leaves a force of 0.8 eV/Å, net of any in the perfect cell, on an atom of a localised state that misses being stable by 0.12 eV, so that state might gain up to some tenths of an eV by relaxing.", "HSE06 often makes so wide a gap too narrow, by a few tenths of an eV or, in the widest, by over 2 eV, so levels may lie further from one edge or both than is given, and one just inside the true gap may be missed."], "on_the_method": {"known_error": "This sort of defect wasn't checked systematically, but donors' levels deeper than 0.1 eV were 0.3 eV from measured ones on average, and anion vacancies' 0.5 eV."}}, "run_times": {"this_property": ["Our DFT code, r²SCAN single point (28 atoms, 24 k-points): 13 s on 4 vCPUs (AMD EPYC).", "Our DFT code, HSE06 single point with band energies (28 atoms, 18 k-points, bands at 4 k-points): 2.6 min on 16 vCPUs (AMD EPYC).", "Our DFT code, r²SCAN single point with band energies (28 atoms, 54 k-points, bands at 4 k-points): 7 s on 16 vCPUs (AMD EPYC).", "Our DFT code, r²SCAN DFPT Γ-point phonons, permittivity and Born charges with their ground state (28 atoms, 24 k-points, further k-points of its own for the field's response): 58 s on 16 vCPUs (AMD EPYC).", "pydefect, finite-size charge corrections, 40 runs: 2 to 6 s each on 4 vCPUs, summing to 92 s.", "Its runs, timed or not, include those on the perfect crystal, and the semilocal search for the defect's structures."]}}